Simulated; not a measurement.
{"formula": "SrIrIn4", "space_group": "Cmcm", "property": "Mössbauer parameters", "of": {"nucleus": "193Ir"}, "method": {"name": "r²SCAN", "program": "dft", "known_error": "These runs use's own PAW data, which differ from the ground state's."}, "notes": ["Spin–orbit coupling is left out, which can move the gradients at and beside Ir and In. In our tests it moved some heavy elements' by next to nothing, and Bi's in Bi₂Se₃ by over half.", "Where the asymmetry is near 1, the signs and Vzz's axis say little."], "caution": "The crystal's structure or ground state is in some doubt; see the notes after the results.", "structure": {"cell": {"a": 4.532, "b": 17.291, "c": 7.476}, "sites": [["Sr", "4c", 0, 0.3749, 0.25], ["Ir", "4c", 0, 0.7248, 0.25], ["In", "4a", 0, 0, 0], ["In", "4c", 0, 0.5709, 0.25], ["In", "8f", 0, 0.1874, 0.0498]], "relaxed_in": "r²SCAN", "starting_structure": "a calculated one from the Alexandria database"}, "values": {"sites": {"Ir": {"isomer_shift_mm_per_s": -0.08, "quadrupole_splitting_mm_per_s": 1.03, "Vzz_1e21_V_per_m2": 5.93, "asymmetry": 0.92, "Vzz_axis": "along c"}}}, "ground_state": {"method": "r²SCAN", "program": "dft", "energy_above_hull_meV_per_atom": 21, "magnetic_order": "none"}, "notes_on_the_results": {"notes": ["The parameters are for atoms at rest. Velocities are for the γ ray of 73 keV. The splitting has the sign of eQVzz, for the ground level's tabulated quadrupole moment Q of +751 mb (Stone, IAEA, INDC(NDS)-0833, 2021).", "By Löwdin's projections in the DFT code, Ir's d orbitals hold 8.24 electrons, and dxy + dx²−y² − (dxz + dyz)/2 − dz² is 0.00, with z along the axis of Vzz. These counts move charge from anions to cations, so they compare only between sites with like neighbours, and to about 0.03 electron. A positive imbalance makes Vzz more positive, but uneven p orbitals, which aren't counted, often outweigh it.", "The isomer shift is against Ir metal, from the density at the nucleus by a straight line that is fitted to the measured shifts of 7 sites. So few sites make the known error itself unsure, and five of them are complex ions, which we calculated in salts of our own choice.", "The remaining notes are on the crystal's structure and ground state.", "The crystal lies 21 meV per atom above another structure of this formula, one from the Materials Project in space group Pmma."]}, "run_times": {"this_property": ["r²SCAN single point with electric field gradients (12 atoms, 756 k-points): 28 s on 4 vCPUs (AMD EPYC).", "r²SCAN single point with electric field gradients on a coarser k-mesh as a check (12 atoms, 360 k-points): 59 s on 4 vCPUs (Intel Xeon).", "r²SCAN single point (12 atoms, 360 k-points): 17 s on 16 vCPUs (AMD EPYC).", "Together these used 10 vCPU-minutes."]}}